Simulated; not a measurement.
{"formula": "Sr2Pb2SmCu3O8", "space_group": "P4/mmm", "property": "magnetic ground state among collinear orders", "method": {"name": "r²SCAN", "program": "our DFT code", "known_error": "On insulators without a U in our tests, it told rightly whether a magnet has a net moment or is an antiferromagnet in 124 of 135, missed measured ordered moments by 0.4 μB on average, and gave an order to 9 of 22 that really have none. Its competing phases and elements may have used one too. Put on one zero, their energies agreed within 0.13 meV per atom in nine of ten, but about one magnetic run in fifty ended in another state."}, "notes": ["The moments are spins alone, and a site's is that within a sphere whose radius is about 0.4 of its atom's shortest bond.", "A label such as Cu2 counts that element's sites, in the structure's order.", "The values with spin–orbit coupling rest on a further run, with no atom moved and the spins started along c. All the others leave it out. That run, and the one without it on the same k-points, are VASP's in r²SCAN, since our DFT code can't add it with our PAW files that hold 4f electrons in the core. VASP's hold them there too.", "Sm is calculated as trivalent, with its 4f electrons held in the core, so their moment and levels are left out. Its PAW file is pslibrary's, regenerated with an added f projector that was set by agreement with VASP.", "r²SCAN binds monovalent Cu in oxides too weakly against divalent Cu and the metal, by about 0.1 eV for each Cu atom in our test against measurement. So it makes Cu₂O unstable against CuO and Cu, though the real one is stable. Sm's empty 4f level may really lie below the conduction band, and narrow the gap.", "The ground state's values with spin–orbit coupling are our DFT code's without it, plus the changes that VASP finds in r²SCAN, since our DFT code can't add it with our PAW files that hold 4f electrons in the core."], "caution": "Some of these results are doubtful; see the notes after them.", "values": {"magnetic_order_without_4f_moments": "antiferromagnetic", "kind_of_order_is_decided_in_this_method": true, "net_moment_without_4f_moments_μB_per_formula_unit": 0.0, "site_moments_without_4f_moments_μB": {"Cu2": [0.5, -0.5]}, "with_spin_orbit": {"sizes_of_spin_moments_without_4f_moments_μB": {"Cu": {"from": 0.0, "to": 0.5}}}, "without_it_on_the_same_k_points": {"sizes_of_spin_moments_without_4f_moments_μB": {"Cu": {"from": 0.0, "to": 0.5}}}, "list_of_orders": [{"order": "the ground state's order (spins opposed in all of the Cu2–Cu2 pairs at 3.38 Å, all at 3.82 Å and all at 12.48 Å)", "energy_meV_per_magnetic_atom": -62}, {"order": "spins opposed in none of the Cu2–Cu2 pairs at 3.38 Å, all at 3.82 Å and all at 12.48 Å", "energy_meV_per_magnetic_atom": -56}, {"order": "spins opposed in none of the Cu2–Cu2 pairs at 3.38 Å, all at 3.82 Å and none at 12.48 Å", "energy_meV_per_magnetic_atom": -55}, {"order": "parallel spins (0.1 μB on Cu)", "energy_meV_per_magnetic_atom": 0}]}, "structure": {"cell": {"a": 3.823, "c": 15.836}, "sites": [["Sr", "2g", 0, 0, 0.2217], ["Pb", "2h", 0.5, 0.5, 0.3875], ["Sm", "1a", 0, 0, 0], ["Cu", "1b", 0, 0, 0.5], ["Cu", "2h", 0.5, 0.5, 0.1066], ["O", "2g", 0, 0, 0.3838], ["O", "2h", 0.5, 0.5, 0.2516], ["O", "4i", 0, 0.5, 0.0957]], "relaxed_in": "r²SCAN", "starting_structure": "a calculated one from the Materials Project"}, "ground_state": {"method": "r²SCAN", "program": "our DFT code", "energy_above_hull_meV_per_atom": 10}, "notes_on_the_results": {"notes": ["By their coarse meshes of k-points, the list's energies can be several meV off.", "Spins are opposed in all of the Cu2–Cu2 pairs at 3.38 Å and in all at 3.82 Å. The spins form (112) layers 1.1 to 1.5 Å apart, two up and two down. The pairs that O bridges at over 140° are Cu–O–Cu at 3.82 Å (170°), all opposed.", "This is the lowest state found from nine collinear starts. The list's distances and energies, per magnetic atom, are from rougher runs with fewer k-points, on the structure relaxed from parallel spins. With the two compared states relaxed and with the full k-points, this state lies 67 meV per magnetic atom below parallel spins. In the list, the state at 0 is a metal. The atoms that count as magnetic here are 2/3 of the Cu.", "The ground state's band edges weren't searched for again with spin–orbit coupling, so its gap with that may be too wide.", "Without a U, the gap in r²SCAN of a compound with moments on an open d shell can be several times too narrow."]}}